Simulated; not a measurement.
{"formula": "SrRhAgP", "space_group": "P4/nmm", "property": "Bader charges", "method": {"name": "r²SCAN, with Bader's analysis of the density", "program": "our DFT code", "known_error": "In our tests on over 100 crystals, our DFT code's and VASP's mean charges of an element differed by 0.01 e in the median, and by about 0.3 e at most, in perchlorates, where our DFT code's match a calculation with all the electrons."}, "notes": ["A Bader charge is not an oxidation state: in a salt it's usually smaller, and in an alloy it also counts how the atoms share the space.", "Our own script averages the atoms' charges, and gives any maximum of the density on a bond between two like atoms of a non-metal or metalloid to those atoms.", "Electrons between the atoms, as in an electride, count as an atom's unless the density has a maximum there."], "structure": {"origin_choice": 2, "cell": {"a": 3.907, "c": 11.2}, "sites": [["Sr", "2c", 0.25, 0.25, 0.2527], ["Rh", "2a", 0.75, 0.25, 0], ["Ag", "2b", 0.75, 0.25, 0.5], ["P", "2c", 0.25, 0.25, 0.8811]], "relaxed_in": "r²SCAN", "starting_structure": "a calculated one from the Alexandria database"}, "values": {"mean_charges_e": {"Sr": 1.36, "Rh": -0.23, "Ag": -0.47, "P": -0.66}, "mean_basin_volumes_Å3": {"Sr": 19.8, "Rh": 16.5, "Ag": 27.3, "P": 21.9}}, "ground_state": {"method": "r²SCAN", "program": "our DFT code", "energy_above_hull_meV_per_atom": 122, "magnetic_order": "none"}, "run_times": {"this_property": ["Our DFT code, r²SCAN single point with Bader charges (8 atoms, 486 k-points): 39 s on 4 vCPUs (Intel Xeon)."]}}